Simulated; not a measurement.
{"material": "LaB₆ on O-terminated diamond(001)", "family": "contacts to diamond", "design": {"semiconductor": "diamond", "face": "(001)", "contact": "LaB6", "termination": "O"}, "name": "LaB₆ on O-terminated diamond(001)", "semiconductor": "diamond", "semiconductor_face": "(001)", "contact": "LaB6", "contact_structure": "relaxed from COD 2104747", "contact_space_group": "Pm-3m", "spin": "none, so any magnetic order is left out", "terminating_element": "O", "segregated_element": null, "method": "Periodic cells of alternating semiconductor and contact, each with two interfaces and its own orientation of the contact, which takes the strain. The learned potential PET-MAD chose each cell's endings and arrangement. Our DFT code then relaxed all but the semiconductor's middle in r²SCAN (PAW, 480 eV). A barrier joins r²SCAN's Fermi level to the bulk's HSE06 band edges through the electrostatic potential in that middle, with spin–orbit coupling in the valence edge. It and the interface energy are means of the cell's two interfaces. The interface energy is against the bulk semiconductor and the strained contact, whose strain energy is the learned potential's, at the chemical potentials given, which are in the middle of any range that is left free, and against the pure element for any added atoms. That with no reservoir has each cell at the potentials that favour it least, of those that the two crystals allow. A relaxation has settled once its forces are under 0.12 eV/Å and the next step promises under 0.03 eV, or once they are under 0.35 eV/Å and two steps have gained under 0.03 eV.", "check_against_measurements": {"summary": "This method failed its comparison with measurements on such contacts. Against published hole barriers of 38 contacts on bare or terminated diamond, it was 0.62 eV off (root mean square), and 0.31 eV too high on average. The difference between two contacts or terminations was 0.66 eV off, which ties with the 0.67 eV of predicting none. Compounds and interface energies are unchecked. That comparison came before terminated faces were made to keep their order, and a rerun of most of those cases was no better. The calculated gap is 5.30 eV, against a measured 5.47 (as quoted by Baumann and Nemanich, Journal of Applied Physics 83, 2072, 1998). So these values are this method's, and aren't known to be a real contact's.", "properties": {}}, "notes": ["with one cell, the barrier is that of the arrangement found, and another search could give a different one", "the interface energy includes the added atoms' binding, against their own gas or crystal, so it can be negative", "every interface is clean and at 0 K; the search lets the outer 3 to 4 Å of each crystal mix, which for a reactive metal can take up most or all of the contact, as that may be only 11 Å thick", "the search is short and can miss the lowest arrangement, and the barriers have no image lowering or band bending", "the k-mesh is shifted to leave out the zone's centre, so states at a band's very edge aren't sampled; a negative barrier means that the Fermi level lies in the band, and its size is rough", "VASP supplied the band edges' small steps from the k-mesh to the true extrema, and the spin–orbit shift", "each face has one terminating atom for each of its outer atoms, and the search favoured arrangements that keep that layer on it under the contact"], "electron_barrier_eV": 4.52, "hole_barrier_eV": 0.78, "hse06_band_gap_eV": 5.3, "interface_energy_J_per_m2": -1.78, "interface_energy_with_no_reservoir_J_per_m2": -0.66, "values_are": "means over the cells", "cells_without_a_result": 0, "barrier_standard_error_eV": 0.52, "barrier_standard_error_is": "from the 0.52 eV by which such a contact's cells usually scatter", "chemical_potentials_against_the_elements_eV": {"C": 0.0, "La": -2.2, "B": -0.37}, "cells": [{"contact_face": "(100)", "contact_strains_percent": [-4.1, -4.1], "area_angstrom2": 31.7, "formula": "C110B36La8O10", "electron_barrier_eV": 4.52, "hole_barrier_eV": 0.78, "interface_energy_J_per_m2": -1.78, "rough_electron_barriers_at_the_semiconductors_upper_and_lower_faces_from_the_field_in_its_middle_eV": [4.57, 4.47], "k_mesh": [6, 6, 1], "largest_force_eV_per_angstrom": 0.25, "relaxation_settled": true, "thickest_mixed_layer_angstrom": 0.0, "contact_atoms": 44, "contact_atoms_over_3.6_angstrom_from_the_semiconductors": 40, "structure_from_the_learned_potential": {"lattice_angstrom": [[2.518, 5.035, 0.0], [-5.035, 2.518, 0.0], [1.793, 1.012, 37.728]], "species": ["B", "B", "B", "B", "B", "B", "B", "B", "B", "B", "La", "La", "O", "O", "O", "O", "O", "C", "C", "C", "C", "C", "C", "C", "C", "C", "C", "C", "C", "C", "C", "C", "C", "C", "C", "C", "C", "C", "C", "C", "C", "C", "C", "C", "C", "C", "C", "C", "C", "C", "C", "C", "C", "C", "C", "C", "C", "C", "C", "C", "C", "C", "C", "C", "C", "C", "C", "C", "C", "C", "C", "C", "C", "C", "C", "C", "C", "C", "C", "C", "C", "C", "C", "C", "C", "C", "C", "C", "C", "C", "C", "C", "C", "C", "C", "C", "C", "C", "C", "C", "C", "C", "C", "C", "C", "C", "C", "C", "C", "C", "C", "C", "C", "C", "C", "C", "C", "C", "C", "C", "C", "C", "C", "C", "C", "C", "C", "O", "O", "O", "O", "O", "La", "La", "B", "B", "B", "B", "B", "B", "B", "B", "B", "B", "B", "B", "La", "La", "B", "B", "B", "B", "B", "B", "B", "B", "B", "B", "B", "B", "La", "La", "B", "B"], "cartesian_positions_angstrom": [[-2.619, 1.715, -14.968], [-2.368, 6.0, -14.962], [0.406, 1.471, -14.957], [-4.124, 2.474, -14.969], [-1.104, 2.218, -14.955], [1.152, 2.977, -14.956], [-0.863, 5.241, -14.948], [-0.358, 3.724, -14.951], [-1.233, 6.385, -13.742], [0.022, 2.592, -13.693], [1.336, 5.06, -12.63], [-2.608, 3.79, -12.17], [-2.692, 5.903, -11.167], [-2.42, 1.86, -10.983], [0.227, 0.606, -10.869], [-0.017, 4.832, -10.527], [-0.064, 2.68, -10.483], [0.007, 6.176, -9.888], [0.041, 1.392, -9.835], [-2.554, 5.736, -9.789], [-0.018, 3.752, -9.661], [-2.504, 4.173, -9.633], [-1.261, 6.237, -8.972], [-1.25, 1.24, -8.95], [-3.751, 3.837, -8.888], [1.259, 3.715, -8.86], [-1.287, 3.811, -8.826], [-3.79, 2.513, -8.083], [1.295, 5.023, -8.039], [-1.291, 2.508, -8.017], [-1.225, 5.052, -7.957], [1.23, 2.52, -7.937], [-5.029, 2.514, -7.144], [-2.535, 2.495, -7.143], [0.022, 5.036, -7.111], [-2.518, 5.037, -7.085], [-0.019, 2.518, -7.097], [-2.526, 3.763, -6.231], [-0.009, 1.255, -6.234], [-2.51, 6.297, -6.227], [-2.513, 1.251, -6.23], [-0.003, 3.779, -6.218], [-1.264, 3.772, -5.341], [-3.784, 3.774, -5.343], [1.262, 3.78, -5.336], [-1.26, 1.258, -5.337], [-1.257, 6.29, -5.335], [-3.774, 5.034, -4.451], [-3.774, 2.517, -4.451], [-1.261, 5.028, -4.448], [1.255, 5.036, -4.446], [-1.256, 2.517, -4.447], [0.0, 5.036, -3.561], [-2.518, 2.518, -3.561], [-2.518, 5.036, -3.561], [0.0, 0.0, -3.561], [0.0, 2.518, -3.561], [0.0, 6.294, -2.67], [-2.518, 3.777, -2.67], [-2.518, 6.294, -2.67], [0.0, 1.259, -2.67], [0.0, 3.777, -2.67], [1.259, 3.777, -1.78], [-1.259, 1.259, -1.78], [-1.259, 3.777, -1.78], [-1.259, 6.294, -1.78], [-3.777, 3.777, -1.78], [1.259, 5.036, -0.89], [-1.259, 2.518, -0.89], [-1.259, 5.036, -0.89], [-3.777, 2.518, -0.89], [1.259, 2.518, -0.89], [-2.518, 5.036, 0.0], [0.0, 0.0, 0.0], [0.0, 2.518, 0.0], [0.0, 5.036, 0.0], [-2.518, 2.518, 0.0], [-2.518, 6.294, 0.89], [0.0, 1.259, 0.89], [0.0, 3.777, 0.89], [-2.518, 1.259, 0.89], [-2.518, 3.777, 0.89], [-1.259, 3.777, 1.78], [-1.259, 6.294, 1.78], [-3.777, 3.777, 1.78], [1.259, 3.777, 1.78], [-1.259, 1.259, 1.78], [-1.259, 5.036, 2.67], [-3.777, 2.518, 2.67], [1.259, 2.518, 2.67], [1.259, 5.036, 2.67], [-1.259, 2.518, 2.67], [0.0, 2.518, 3.561], [0.0, 5.036, 3.561], [-2.518, 2.518, 3.561], [-2.518, 5.036, 3.561], [0.0, 0.0, 3.561], [-0.002, 1.258, 4.446], [-0.008, 6.293, 4.448], [-2.518, 3.779, 4.45], [-2.522, 6.294, 4.45], [0.0, 3.778, 4.45], [-3.773, 3.773, 5.334], [-1.266, 1.25, 5.328], [-1.27, 6.287, 5.342], [1.254, 3.777, 5.342], [-1.253, 3.782, 5.34], [-1.251, 2.507, 6.192], [-3.787, 2.509, 6.207], [-3.767, 5.034, 6.228], [1.231, 5.037, 6.237], [-1.266, 5.041, 6.263], [-2.512, 2.505, 7.053], [0.03, 2.498, 7.085], [2.464, 5.043, 7.096], [-2.504, 5.024, 7.169], [-0.027, 5.052, 7.187], [-2.507, 3.691, 7.972], [-0.0, 1.259, 7.983], [-0.009, 3.709, 8.008], [-2.517, 6.345, 8.053], [-2.52, 1.351, 8.067], [-3.769, 3.451, 8.791], [1.239, 3.823, 8.849], [-1.258, 3.369, 8.848], [-1.234, 1.674, 8.912], [-1.277, 6.798, 8.923], [-3.701, 4.088, 9.959], [1.217, 4.089, 10.019], [-1.272, 3.827, 10.081], [-1.22, 1.311, 10.208], [-1.306, 6.562, 10.248], [-0.583, 4.984, 11.726], [0.456, 1.022, 11.831], [-3.218, 6.116, 13.052], [-1.966, 2.355, 13.08], [0.686, 3.222, 14.305], [-2.839, 4.995, 14.309], [-0.83, 2.72, 14.309], [-2.333, 3.48, 14.312], [1.431, 4.732, 14.313], [-3.096, 1.975, 14.319], [-2.094, 6.505, 14.317], [-1.592, 1.214, 14.32], [-1.959, 2.35, 15.587], [-3.224, 6.12, 15.582], [-0.698, 4.862, 16.34], [-4.476, 3.601, 16.341], [-1.961, 2.352, 17.286], [-3.223, 6.122, 17.285], [-2.341, 3.483, 18.539], [1.436, 4.742, 18.535], [-3.096, 1.972, 18.534], [0.681, 3.232, 18.54], [-0.83, 2.728, 18.539], [-2.089, 6.504, 18.537], [-1.586, 1.218, 18.537], [-2.845, 4.995, 18.544], [-1.963, 2.347, 19.788], [-3.22, 6.13, 19.794], [-0.695, 4.864, 20.754], [-4.473, 3.606, 20.744], [-1.96, 2.348, 21.49], [-3.218, 6.131, 21.499]]}, "structure_relaxed_in_r2scan": {"lattice_angstrom": [[2.518, 5.035, 0.0], [-5.035, 2.518, 0.0], [1.783, 0.995, 37.817]], "species": ["B", "B", "B", "B", "B", "B", "B", "B", "B", "B", "La", "La", "O", "O", "O", "O", "O", "C", "C", "C", "C", "C", "C", "C", "C", "C", "C", "C", "C", "C", "C", "C", "C", "C", "C", "C", "C", "C", "C", "C", "C", "C", "C", "C", "C", "C", "C", "C", "C", "C", "C", "C", "C", "C", "C", "C", "C", "C", "C", "C", "C", "C", "C", "C", "C", "C", "C", "C", "C", "C", "C", "C", "C", "C", "C", "C", "C", "C", "C", "C", "C", "C", "C", "C", "C", "C", "C", "C", "C", "C", "C", "C", "C", "C", "C", "C", "C", "C", "C", "C", "C", "C", "C", "C", "C", "C", "C", "C", "C", "C", "C", "C", "C", "C", "C", "C", "C", "C", "C", "C", "C", "C", "C", "C", "C", "C", "C", "O", "O", "O", "O", "O", "La", "La", "B", "B", "B", "B", "B", "B", "B", "B", "B", "B", "B", "B", "La", "La", "B", "B", "B", "B", "B", "B", "B", "B", "B", "B", "B", "B", "La", "La", "B", "B"], "cartesian_positions_angstrom": [[-2.611, 1.729, -15.081], [-2.361, 6.006, -15.045], [0.409, 1.481, -15.063], [-4.118, 2.487, -15.072], [-1.099, 2.232, -15.055], [1.159, 2.983, -15.033], [-0.852, 5.25, -15.021], [-0.352, 3.734, -15.033], [-1.213, 6.423, -13.825], [0.021, 2.59, -13.774], [1.349, 5.067, -12.626], [-2.646, 3.78, -12.157], [-2.698, 5.888, -11.179], [-2.426, 1.882, -10.998], [0.227, 0.617, -10.898], [-0.004, 4.842, -10.531], [-0.068, 2.681, -10.489], [0.015, 6.173, -9.89], [0.035, 1.401, -9.845], [-2.551, 5.75, -9.8], [-0.012, 3.754, -9.662], [-2.509, 4.182, -9.608], [-1.259, 6.24, -8.996], [-1.248, 1.237, -8.964], [-3.766, 3.835, -8.892], [1.266, 3.718, -8.875], [-1.281, 3.81, -8.834], [-3.789, 2.51, -8.093], [1.297, 5.022, -8.042], [-1.287, 2.508, -8.026], [-1.229, 5.055, -7.968], [1.231, 2.523, -7.941], [-5.023, 2.52, -7.147], [-2.534, 2.501, -7.154], [0.021, 5.043, -7.116], [-2.515, 5.043, -7.09], [-0.02, 2.517, -7.102], [-2.518, 3.767, -6.235], [-0.004, 1.258, -6.232], [-2.515, 6.302, -6.23], [-2.512, 1.262, -6.234], [-0.004, 3.781, -6.224], [-1.26, 3.778, -5.339], [-3.777, 3.773, -5.346], [1.259, 3.777, -5.34], [-1.259, 1.256, -5.339], [-1.258, 6.297, -5.343], [-3.776, 5.033, -4.452], [-3.775, 2.518, -4.452], [-1.261, 5.038, -4.451], [1.256, 5.033, -4.45], [-1.256, 2.518, -4.452], [0.0, 5.036, -3.561], [-2.518, 2.518, -3.561], [-2.518, 5.036, -3.561], [0.0, 0.0, -3.561], [0.0, 2.518, -3.561], [0.0, 6.294, -2.67], [-2.518, 3.777, -2.67], [-2.518, 6.294, -2.67], [0.0, 1.259, -2.67], [0.0, 3.777, -2.67], [1.259, 3.777, -1.78], [-1.259, 1.259, -1.78], [-1.259, 3.777, -1.78], [-1.259, 6.294, -1.78], [-3.777, 3.777, -1.78], [1.259, 5.036, -0.89], [-1.259, 2.518, -0.89], [-1.259, 5.036, -0.89], [-3.777, 2.518, -0.89], [1.259, 2.518, -0.89], [-2.518, 5.036, 0.0], [0.0, 0.0, 0.0], [0.0, 2.518, 0.0], [0.0, 5.036, 0.0], [-2.518, 2.518, 0.0], [-2.518, 6.294, 0.89], [0.0, 1.259, 0.89], [0.0, 3.777, 0.89], [-2.518, 1.259, 0.89], [-2.518, 3.777, 0.89], [-1.259, 3.777, 1.78], [-1.259, 6.294, 1.78], [-3.777, 3.777, 1.78], [1.259, 3.777, 1.78], [-1.259, 1.259, 1.78], [-1.259, 5.036, 2.67], [-3.777, 2.518, 2.67], [1.259, 2.518, 2.67], [1.259, 5.036, 2.67], [-1.259, 2.518, 2.67], [0.0, 2.518, 3.561], [0.0, 5.036, 3.561], [-2.518, 2.518, 3.561], [-2.518, 5.036, 3.561], [0.0, 0.0, 3.561], [-0.0, 1.258, 4.447], [-0.004, 6.293, 4.45], [-2.515, 3.778, 4.451], [-2.523, 6.294, 4.453], [0.0, 3.778, 4.453], [-3.772, 3.78, 5.335], [-1.263, 1.256, 5.332], [-1.269, 6.295, 5.344], [1.255, 3.78, 5.349], [-1.253, 3.78, 5.346], [-1.247, 2.509, 6.204], [-3.789, 2.519, 6.211], [-3.753, 5.037, 6.235], [1.232, 5.042, 6.242], [-1.26, 5.044, 6.265], [-2.513, 2.509, 7.057], [0.043, 2.506, 7.092], [2.466, 5.053, 7.104], [-2.495, 5.032, 7.18], [-0.024, 5.054, 7.19], [-2.504, 3.701, 7.981], [0.0, 1.27, 7.999], [-0.008, 3.722, 8.02], [-2.515, 6.353, 8.061], [-2.525, 1.344, 8.067], [-3.763, 3.425, 8.809], [1.242, 3.826, 8.86], [-1.256, 3.354, 8.86], [-1.246, 1.667, 8.916], [-1.272, 6.801, 8.924], [-3.707, 4.004, 10.008], [1.218, 4.021, 10.048], [-1.275, 3.824, 10.091], [-1.222, 1.294, 10.213], [-1.304, 6.538, 10.254], [-0.559, 5.006, 11.713], [0.44, 0.964, 11.858], [-3.223, 6.111, 13.14], [-1.966, 2.343, 13.168], [0.684, 3.214, 14.399], [-2.844, 4.985, 14.401], [-0.832, 2.717, 14.404], [-2.337, 3.475, 14.402], [1.428, 4.722, 14.409], [-3.101, 1.965, 14.408], [-2.095, 6.489, 14.405], [-1.591, 1.203, 14.409], [-1.964, 2.343, 15.66], [-3.225, 6.109, 15.664], [-0.705, 4.856, 16.447], [-4.484, 3.595, 16.434], [-1.963, 2.345, 17.335], [-3.225, 6.107, 17.336], [-2.344, 3.475, 18.593], [1.435, 4.734, 18.578], [-3.101, 1.956, 18.578], [0.675, 3.221, 18.591], [-0.828, 2.72, 18.589], [-2.086, 6.491, 18.582], [-1.584, 1.2, 18.578], [-2.845, 4.978, 18.593], [-1.967, 2.326, 19.834], [-3.22, 6.125, 19.838], [-0.708, 4.856, 20.712], [-4.481, 3.602, 20.731], [-1.969, 2.327, 21.508], [-3.218, 6.134, 21.51]]}}], "notes_on_the_results": {"notes": ["the search could add or remove atoms at the chemical potentials given, as if from a reservoir, and the interface energy includes what that gained; had the two crystals been their only source, with pure elements left over, the same cells would give −0.66 J/m², or less if those elements reacted in turn"]}, "run_times": ["structure search with the learned potential PET-MAD (164 atoms): 987 s on 16 vCPUs (AMD EPYC).", "r²SCAN relaxation in our DFT code (164 atoms): 207 s on 16 vCPUs (AMD EPYC).", "r²SCAN single point in our DFT code (164 atoms): 362 s on 16 vCPUs (AMD EPYC)."]}